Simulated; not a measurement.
{"material": "amorphous SiO₂/largely crystalline HfO₂ with an oxide layer of U, at 3.6×10¹⁴ cations/cm²", "family": "thinner and thicker dipole layers between amorphous silica and largely crystalline hafnia", "design": {"dopant": "U", "codopant": null, "share": 50, "cations": 4}, "added_cations_1e14_per_cm2": {"U": 3.63}, "method": "Learned potentials made this structure. NEP89 quenched the two films, and PET-MAD relaxed them, and then, with every mass set to 25 u, melted the middle of the stack at 5000 K, held it at 3200 K for 4.5 ps, cooled it to 1400 K in 9 ps and then to 100 K, and relaxed it. r²SCAN at 500 eV (PAW, Γ point, dipole correction) then relaxed it for up to 12 steps, towards 0.12 eV/Å. Atoms tagged 0 stayed where the potentials put them, and those tagged 2 moved as one body. The undoped stacks' and crystalline oxides' values were calculated beforehand in the DFT code, with the same PAW files. A threshold shift is the vacuum step of a blank, which is the same stack with a layer of HfO₂, less this stack's. The blank's layer has as many cations as this one. What HSE06 adds to the blank is taken from a blank with eight. No cell was tested for whether bonds still join the silica to the hafnia.", "check_against_measurements": "At this dose the method failed its check. With La, Al and Y, mean shifts from the blank were 0.165 V off, where predicting no shift gives 0.166, though the three came out in the measured order. From the stack with no layer, which wasn't the check's zero, they were 0.05 V off. The measured values were interpolated or scaled from other doses, and the other elements and quantities are unchecked at this one. No measured shift was compared for U.", "limits": "There is no silicon channel, gate metal or fixed charge, and the layer was put at the interface by hand. The potentials have no explicit long-range electrostatics. PET-MAD's energies favour large dipoles more than r²SCAN's do, so it probably exaggerates differences between layers. The slab's free faces can set its gap. The melt's height is fixed by an assumed volume for each oxide, which the added thickness mostly repeats.", "note": "This is one small glass. Its step scatters from glass to glass by 0.6 to 1.2 V, depending on the layer, so only the mean of many is a prediction. A state's shares are as the DFT code divides it among the atoms, and another division would give other shares.", "zero_of_the_shifts": "The blank only adds HfO₂ to HfO₂, which should shift nothing, yet its vacuum step lies 0.21 ± 0.05 V from that of the stack with no layer, for an unknown cause. So the zero of these shifts is unsure by about that much, and those from the blank were mostly more negative than the measured ones.", "threshold_shift_of_all_cells_V": {"mean": -0.295, "standard_error": 0.068, "cells": 122, "mean_from_the_stack_with_no_layer": -0.094}, "r2SCAN": {"vacuum_step_hafnia_less_silica_eV": -1.447, "slab_gap_eV": 1.782, "highest_filled_state_shares": {"O": 0.86, "Si": 0.0, "Hf": 0.04, "U": 0.1}, "lowest_empty_state_shares": {"O": 0.11, "Si": 0.0, "Hf": 0.0, "U": 0.88}, "threshold_shift_V": 0.073, "largest_force_left_eV_per_angstrom": 1.258, "dopants": {"U": {"effective_coordination_number": 4.55, "oxygen_bond_angstrom": 2.012, "share_of_its_oxygens_on_Si": 0.33, "share_of_its_oxygens_on_Hf": 0.67}}, "Si_O_Si_bridges": 43, "oxygens_on_one_Si": 11, "O_O_bonds": 0}, "structure_from_the_learned_potentials": {"cell_angstrom": [10.5, 10.5, 28.0], "elements": "O O O O Si O Si O O O O O Si O O Si Si Si O Si Si O O O Si O Si O O Si O O O Si O O O O O Si Si O O Si O O O O O Si Si O O O O O O Si Si O Si O O O Si Si O O Si O O Si O Hf Hf O O O O O O O O O O O O Hf O O Hf Hf O O O Hf Hf O O Hf O Hf Hf O Hf Hf Hf Hf O O Hf O Hf O O O O O O O O O O Hf O O O O Hf Hf Hf Hf O O O O Hf O Hf O O Hf O O U O O O O O O U O U O O O O U O", "tags": "0100111100100001010001101111000100100000111011001000101111110001101011012121122222111221122212221112111211211122221211112111212221121222222121111111111111111111", "positions_angstrom": [[7.958, 3.794, 7.418], [6.364, 8.86, 9.842], [5.118, 6.359, 5.118], [9.864, 5.05, 5.868], [2.882, 9.722, 9.362], [0.868, 2.813, 9.62], [3.401, 4.827, 10.386], [6.119, 0.209, 11.784], [9.252, 0.925, 7.57], [0.346, 1.408, 5.437], [4.928, 4.95, 10.874], [6.62, 9.999, 7.432], [1.799, 3.466, 8.381], [5.679, 4.941, 7.207], [5.818, 0.955, 5.259], [1.851, 7.415, 10.771], [1.825, 1.175, 6.114], [7.12, 10.028, 10.719], [1.164, 7.209, 6.325], [4.845, 2.131, 5.81], [5.746, 4.946, 5.574], [6.449, 3.481, 9.476], [5.982, 2.794, 12.05], [1.703, 10.051, 6.12], [0.839, 1.28, 10.219], [4.054, 8.172, 15.61], [8.764, 5.807, 11.673], [7.54, 4.777, 11.492], [5.318, 7.782, 7.448], [0.31, 5.913, 6.899], [3.46, 8.271, 5.773], [2.594, 4.023, 18.851], [8.858, 8.914, 8.599], [5.643, 9.071, 8.381], [2.782, 8.746, 10.649], [2.117, 8.838, 8.199], [7.311, 4.863, 5.11], [4.976, 3.59, 5.058], [1.847, 2.175, 7.402], [2.095, 8.552, 6.6], [9.564, 7.534, 9.222], [8.537, 9.683, 11.494], [7.724, 0.599, 9.631], [9.296, 1.217, 5.94], [10.222, 5.017, 11.747], [3.212, 3.87, 9.079], [4.357, 10.012, 8.699], [9.771, 6.56, 7.925], [8.667, 6.799, 10.374], [6.4, 3.652, 7.891], [5.002, 7.804, 5.848], [8.697, 2.614, 5.364], [0.48, 7.727, 9.972], [8.28, 0.032, 5.391], [10.436, 0.158, 9.52], [8.206, 1.475, 12.727], [2.7, 6.233, 10.034], [9.005, 0.008, 8.824], [6.561, 1.453, 12.778], [1.563, 7.02, 12.315], [6.719, 10.214, 5.795], [3.318, 1.574, 5.536], [5.481, 2.404, 7.32], [0.133, 1.216, 11.714], [9.339, 0.356, 12.365], [8.514, 4.124, 5.922], [2.328, 0.656, 9.919], [6.064, 8.851, 5.17], [6.24, 3.987, 10.994], [8.631, 6.438, 13.171], [1.253, 4.799, 7.632], [10.033, 3.336, 15.917], [6.323, 2.57, 21.118], [9.046, 9.623, 18.803], [7.788, 2.567, 22.511], [2.005, 10.242, 14.602], [10.281, 4.294, 19.36], [1.07, 6.07, 21.121], [1.07, 9.574, 21.118], [1.073, 2.573, 21.128], [9.046, 9.583, 20.92], [3.834, 7.824, 22.877], [10.192, 1.049, 19.352], [2.594, 5.951, 14.549], [0.982, 8.013, 15.315], [6.64, 4.315, 22.94], [3.797, 9.584, 20.922], [0.204, 0.054, 15.283], [1.002, 3.745, 16.691], [3.832, 4.322, 22.888], [5.21, 7.818, 21.412], [7.793, 6.067, 22.51], [5.775, 9.19, 17.404], [1.395, 7.823, 22.93], [9.048, 2.571, 20.929], [5.204, 0.82, 21.41], [4.067, 2.486, 18.537], [3.958, 8.342, 13.021], [10.223, 9.581, 17.096], [10.454, 0.823, 21.413], [2.413, 1.472, 18.371], [5.725, 7.516, 16.326], [2.737, 4.669, 16.077], [6.646, 7.818, 22.936], [3.617, 5.867, 18.875], [4.149, 9.556, 18.685], [7.793, 9.572, 22.507], [0.917, 2.779, 18.594], [2.152, 6.193, 17.463], [4.288, 3.532, 16.71], [2.542, 6.07, 22.507], [6.32, 9.569, 21.122], [2.541, 2.571, 22.515], [9.08, 4.322, 22.884], [7.278, 6.276, 17.321], [1.388, 0.82, 22.939], [6.018, 1.278, 14.281], [4.671, 5.954, 17.146], [10.371, 4.618, 14.612], [4.968, 0.828, 19.359], [9.08, 0.819, 22.885], [10.475, 7.757, 19.232], [5.08, 4.376, 19.182], [8.806, 6.204, 18.762], [6.637, 0.82, 22.936], [2.434, 8.99, 18.009], [3.83, 0.823, 22.884], [1.392, 4.324, 22.942], [10.458, 7.823, 21.408], [8.334, 2.424, 18.883], [0.933, 7.838, 17.418], [10.456, 4.32, 21.416], [7.717, 4.385, 18.819], [9.047, 6.073, 20.924], [9.084, 7.824, 22.877], [3.8, 6.068, 20.924], [2.541, 9.575, 22.505], [3.797, 2.575, 20.93], [5.205, 4.316, 21.415], [9.776, 6.495, 16.939], [6.321, 6.066, 21.125], [6.241, 4.492, 17.267], [4.646, 7.702, 19.306], [4.573, 0.877, 16.841], [2.559, 8.212, 14.133], [9.856, 10.024, 13.634], [6.402, 5.464, 15.249], [2.582, 4.194, 11.656], [7.97, 8.002, 18.986], [7.448, 7.899, 15.262], [7.674, 0.517, 18.554], [1.249, 4.628, 13.12], [8.508, 4.114, 15.95], [8.348, 6.128, 15.257], [2.27, 3.526, 14.345], [10.346, 1.996, 15.047], [9.647, 2.499, 17.395], [6.605, 2.52, 17.552], [6.355, 0.641, 16.353], [8.054, 0.302, 15.848]]}, "structure_after_r2SCAN": {"cell_angstrom": [10.5, 10.5, 28.0], "elements": "O O O O Si O Si O O O O O Si O O Si Si Si O Si Si O O O Si O Si O O Si O O O Si O O O O O Si Si O O Si O O O O O Si Si O O O O O O Si Si O Si O O O Si Si O O Si O O Si O Hf Hf O O O O O O O O O O O O Hf O O Hf Hf O O O Hf Hf O O Hf O Hf Hf O Hf Hf Hf Hf O O Hf O Hf O O O O O O O O O O Hf O O O O Hf Hf Hf Hf O O O O Hf O Hf O O Hf O O U O O O O O O U O U O O O O U O", "tags": "0100111100100001010001101111000100100000111011001000101111110001101011012121122222111221122212221112111211211122221211112111212221121222222121111111111111111111", "positions_angstrom": [[7.958, 3.794, 7.418], [6.372, 8.868, 9.843], [5.118, 6.359, 5.118], [9.864, 5.05, 5.868], [2.888, 9.751, 9.338], [0.829, 2.82, 9.585], [3.304, 4.837, 10.45], [6.104, 0.212, 11.768], [9.252, 0.925, 7.57], [0.346, 1.408, 5.437], [4.848, 4.992, 10.897], [6.62, 9.999, 7.432], [1.799, 3.466, 8.381], [5.679, 4.941, 7.207], [5.818, 0.955, 5.259], [1.845, 7.498, 10.699], [1.825, 1.175, 6.114], [7.132, 10.026, 10.728], [1.164, 7.209, 6.325], [4.845, 2.131, 5.81], [5.746, 4.946, 5.574], [6.428, 3.532, 9.476], [5.952, 2.832, 11.996], [1.703, 10.051, 6.12], [0.829, 1.298, 10.185], [3.891, 8.572, 14.879], [8.656, 5.923, 11.627], [7.452, 4.871, 11.495], [5.318, 7.782, 7.448], [0.31, 5.913, 6.899], [3.46, 8.271, 5.773], [2.402, 4.436, 18.581], [8.858, 8.914, 8.599], [5.643, 9.071, 8.381], [2.857, 8.752, 10.599], [2.117, 8.838, 8.199], [7.311, 4.863, 5.11], [4.976, 3.59, 5.058], [1.847, 2.175, 7.402], [2.095, 8.552, 6.6], [9.552, 7.546, 9.191], [8.538, 9.695, 11.555], [7.758, 0.594, 9.655], [9.296, 1.217, 5.94], [10.124, 5.204, 11.788], [3.177, 3.865, 9.142], [4.357, 10.012, 8.699], [9.771, 6.56, 7.925], [8.589, 6.847, 10.291], [6.4, 3.652, 7.891], [5.002, 7.804, 5.848], [8.697, 2.614, 5.364], [0.448, 7.784, 9.962], [8.28, 0.032, 5.391], [10.46, 0.141, 9.494], [8.158, 1.51, 12.708], [2.627, 6.247, 10.032], [9.02, 0.003, 8.818], [6.509, 1.495, 12.714], [1.547, 7.266, 12.287], [6.719, 10.214, 5.795], [3.318, 1.574, 5.536], [5.481, 2.404, 7.32], [0.105, 1.228, 11.664], [9.325, 0.424, 12.351], [8.514, 4.124, 5.922], [2.321, 0.676, 9.886], [6.064, 8.851, 5.17], [6.175, 4.056, 10.974], [8.417, 6.731, 13.027], [1.253, 4.799, 7.632], [9.773, 3.852, 15.769], [6.082, 2.992, 20.986], [8.782, 10.062, 18.724], [7.547, 2.99, 22.379], [1.513, 10.818, 15.213], [9.99, 4.545, 19.206], [0.829, 6.493, 20.989], [0.829, 9.997, 20.986], [0.832, 2.996, 20.996], [8.805, 10.006, 20.788], [3.593, 8.246, 22.745], [9.964, 1.467, 19.211], [2.37, 6.265, 14.571], [0.795, 8.27, 15.226], [6.399, 4.738, 22.808], [3.556, 10.007, 20.789], [-0.363, 0.748, 15.415], [0.721, 4.159, 16.618], [3.591, 4.744, 22.756], [4.969, 8.241, 21.279], [7.552, 6.49, 22.378], [5.416, 9.534, 17.077], [1.154, 8.245, 22.798], [8.807, 2.994, 20.796], [4.963, 1.243, 21.278], [3.887, 2.894, 18.414], [2.89, 10.099, 12.877], [9.947, 9.98, 17.056], [10.213, 1.246, 21.281], [2.24, 1.846, 18.335], [5.382, 7.863, 15.91], [2.508, 5.029, 16.131], [6.404, 8.241, 22.804], [3.423, 6.346, 18.743], [3.939, 9.971, 18.554], [7.552, 9.994, 22.375], [0.725, 3.132, 18.442], [1.87, 6.63, 17.443], [4.131, 3.928, 16.58], [2.301, 6.493, 22.375], [6.079, 9.992, 20.989], [2.3, 2.994, 22.383], [8.839, 4.745, 22.752], [6.954, 6.769, 17.173], [1.147, 1.243, 22.807], [5.916, 1.399, 14.21], [4.363, 6.4, 16.922], [10.096, 5.198, 14.635], [4.798, 1.231, 19.217], [8.838, 1.242, 22.753], [10.174, 8.186, 19.116], [4.853, 4.829, 19.029], [8.454, 6.724, 18.641], [6.396, 1.243, 22.804], [2.25, 9.349, 17.888], [3.589, 1.246, 22.752], [1.151, 4.747, 22.81], [10.216, 8.246, 21.276], [8.187, 2.918, 18.733], [0.693, 8.278, 17.327], [10.215, 4.742, 21.284], [7.47, 4.84, 18.67], [8.806, 6.496, 20.792], [8.843, 8.247, 22.745], [3.559, 6.49, 20.792], [2.3, 9.997, 22.373], [3.556, 2.998, 20.797], [4.964, 4.739, 21.283], [9.469, 6.991, 16.852], [6.08, 6.489, 20.993], [6.024, 4.928, 17.106], [4.466, 8.127, 19.18], [4.355, 1.325, 16.745], [2.014, 9.134, 14.05], [9.936, 10.258, 13.708], [6.194, 5.93, 15.058], [2.472, 4.321, 11.741], [7.629, 8.488, 18.877], [7.269, 8.309, 15.073], [7.444, 0.979, 18.435], [1.197, 5.133, 13.166], [8.238, 4.573, 15.963], [8.183, 6.564, 15.115], [1.982, 3.876, 14.392], [9.926, 2.595, 14.754], [9.47, 2.754, 17.158], [6.444, 2.938, 17.356], [6.138, 1.028, 16.332], [7.86, 0.627, 15.787]]}, "run_times": ["melt and quench of 2 cells with the learned potential PET-MAD, 64 runs (160 atoms): 1,976 to 4,891 s each on 4 vCPUs (AMD EPYC, Intel Xeon).", "r²SCAN relaxation, 128 runs (160 atoms): 357 to 4,882 s each on 16 vCPUs (AMD EPYC, Intel Xeon).", "HSE06 single point, 4 runs (160 atoms): 571 to 777 s each on 16 vCPUs (AMD EPYC)."]}